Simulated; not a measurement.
{"property": "how strain changes a hop's barrier", "host": "α-Al2O3", "formula": "Al2O3", "defect": "Be on a site of Al paired with a vacancy of Al", "symbol": "Be_Al–v_Al", "method": "Plane-wave PAW DFT, in a supercell of 190 sites with one k-point away from Γ, Gaussian smearing of 0.01 eV and no symmetry, at 0 K and without vibrations, dispersion or spin–orbit coupling. The starts are the lowest form and the highest saddle of the lowest path for long-range travel that a search with elastic bands had found in r²SCAN, without strain and with an older build. That path keeps the vacancy within 4.7 Å of the guest. r²SCAN relaxed the atoms to 0.005 eV/Å without strain, and to 0.01 at each strain of the series. The saddle, to twice those forces, came from a minimum-mode search that tested its curvature and order once but not its ends, and was mostly followed by relaxations across that mode and our own Newton steps along it. HSE06 and PBEsol each moved the atoms again, without strain. Each method has its own lattice and elastic constants, and its cutoff's middle is 570 eV in r²SCAN, 510 eV in HSE06 and 510 eV in PBEsol. Each relaxed cell was searched for lower electronic states. A strained one starts from the unstrained structure and magnetic order, so another form may come lower under strain. Dipoles come from the stress less the perfect supercell's, averaged over the defect's own symmetry. Charged formation energies have Kumagai and Oba's correction, with r²SCAN's static permittivity and its slope in the strain. Their dipoles take the band edge's own slope, in place of the program's estimated offset. A barrier is a plain difference of energies.", "known_error": "This kind missed its check against measurements. The main methods missed five measured migration volumes, all small, by 93% of their mean size on average. Only one was in a host with a gap, germanium, where r²SCAN has the right sign but over twice the size. No saddle's anisotropy was checked. A migration volume can depend on the supercell's size, mostly in oxides and Ge. In r²SCAN a larger supercell changed 13 of 77 migration volumes by over 10% and 0.5 Å³, with a median of 19% among those. Ten of them were among the 32 in oxides, and two among the five in Ge.", "definitions": "Strain and stress are positive in tension. The conventional cell's a lies along x and its b in the plane of x and y, and tensors are listed as xx, yy, zz, yz, xz and xy. The elastic dipole is minus the formation energy's slope in the strain, with the atoms' chemical potentials fixed. The relaxation volume is that energy's slope in the pressure, where 1 Å³ is 6.24 meV/GPa. It's the crystal's change of volume at a fixed number of sites. An atom's listed neighbours are only its nearest, and may leave out bonds that are over about a tenth longer. So these volumes and the series leave out the new site that a vacancy's atom may take elsewhere, which its formation volume and enthalpy would include. A charged defect's values depend on where its electrons go, and have the Fermi level tied to the valence band's top unless they name the conduction band. Where a strain splits either edge, dipoles and slopes take its mean. The barrier is the saddle's energy over the lowest form's, which needn't lie beside it, and leaves out the defect's formation. The migration dipole is the saddle's less the mean over the lowest form's orientations, and a positive migration volume means that pressure raises the barrier. Under biaxial strain the crystal is a film on the named plane with a free face, and under uniaxial stress a bar along the named direction with free sides, both by linear elasticity. Slopes are for the printed orientation under each equivalent plane or direction. The series takes at each sign the one that lowers the energy most, as if the defect could turn, and does so for the form and the saddle separately, so it gives the easiest copy of this hop, which needn't be enough for long-range travel. The barrier's slopes hold only while a strain splits the lowest form's orientations by less than kT.", "notes": ["The guest and the vacancy have formal charges of one sign, so the pair may not stay together.", "Another saddle on the path lay within 0.15 eV of this one, and could become the highest under strain.", "This charge needn't be the stable one at a given Fermi level.", "The series changes the barrier by more than the margin at which the search met another path's top. No such rival was strained, so at the larger strains this needn't be the barrier to travel.", "Without strain, one such path runs only within one plane, or any equivalent one, and the search found none as low that spreads further.", "In r²SCAN the correction for the charge's images gives +5 Å³ of the relaxation volume of the lowest form, which is less sure for that.", "In r²SCAN the correction for the charge's images gives +5 Å³ of the relaxation volume of the saddle, which is less sure for that."], "host_crystal": {"space_group": "R-3c", "a_b_c_Å": {"r²SCAN": [4.759, 4.759, 12.996], "HSE06": [4.753, 4.753, 12.98], "PBEsol": [4.774, 4.774, 13.014]}, "volume_per_atom_Å3": {"r²SCAN": 8.5, "HSE06": 8.46, "PBEsol": 8.56}, "bulk_modulus_GPa": {"r²SCAN": 255, "HSE06": 258, "PBEsol": 242}, "elastic_constants_in_r²SCAN_GPa": {"C11": 499, "C12": 162, "C13": 119, "C14": 22, "C24": -22, "C33": 503, "C44": 150, "C56": 22, "C66": 168}, "band_gap_eV": {"r²SCAN": 7.15, "HSE06": 8.17, "PBEsol": 6.04}, "gap_under_pressure_meV_per_GPa": {"r²SCAN": 49.6, "HSE06": 51.3, "PBEsol": 49.4}}, "lowest_form": {"charge": -4, "net_spin_μB": 0, "structure_in_r²SCAN": {"point_group_within_0.1_Å": "1", "in_words": "One Be has 3 O at 1.62 to 1.65 Å, and lies 0.52 Å from a site of Al, which in the perfect crystal has 6 neighbours at a mean 1.91 Å. One Al lies between the sites, with 6 O at 1.84 to 1.96 Å. A site of Al, which in the perfect crystal has 6 neighbours at a mean 1.91 Å, is empty, with 3 O at 1.84 to 1.92 Å and 3 O at 2.10 to 2.13 Å from its middle. A site of Al, which in the perfect crystal has 6 neighbours at a mean 1.91 Å, is empty, with 3 O at 1.90 to 1.92 Å and 3 O at 2.11 Å from its middle.", "nearest_atoms_Å": ["Al -0.56 -0.33 0.21", "Be 1.77 1.00 -0.58", "O 0.17 1.15 -0.80", "O 2.48 -0.41 -0.95", "O 2.66 2.35 -0.92", "O 0.99 -0.28 1.20", "O -2.24 -0.46 -0.78", "O -1.52 1.04 1.14", "O 0.31 -1.72 -0.80", "O -1.33 -1.84 1.16", "O -2.15 -0.35 3.54", "O 0.19 1.00 3.53", "O 0.94 -0.33 -3.18", "O -1.39 0.99 -3.18", "O -1.37 -1.68 -3.18", "O 0.17 -1.69 3.56"]}, "Bader_charges_and_volumes_in_r²SCAN": "Be +1.77 e and 1.6 Å³; Al +2.59 e and 3.2 Å³; the perfect host's Al +2.60 e and 3.1 Å³; the perfect host's O -1.73 e and 12.1 Å³", "elastic_dipole_eV": {"r²SCAN": [16.4, 20.7, -3.3, 1.0, 2.3, -1.1], "HSE06": [17.1, 21.3, -2.0, 1.1, 2.3, -1.1], "PBEsol": [15.2, 18.7, -6.2, 1.2, 2.0, -1.1]}, "relaxation_volume_Å3": {"r²SCAN": 6.8, "HSE06": 7.2, "PBEsol": 5.7}, "relaxation_volume_with_the_Fermi_level_at_the_conduction_band_Å3": {"r²SCAN": -25.0, "HSE06": -25.6, "PBEsol": -25.9}}, "saddle": {"charge": -4, "net_spin_μB": 0, "structure_in_r²SCAN": {"point_group_within_0.1_Å": "1", "in_words": "One Be has 3 O at 1.56 to 1.65 Å, and lies 0.47 Å from a site of Al, which in the perfect crystal has 6 neighbours at a mean 1.91 Å. One Al lies between the sites, with 2 O at 1.65 to 1.66 Å and 1 O at 1.81 Å. A site of Al, which in the perfect crystal has 6 neighbours at a mean 1.91 Å, is empty, with 6 O at 1.90 to 2.17 Å from its middle. A site of Al, which in the perfect crystal has 6 neighbours at a mean 1.91 Å, is empty, with 6 O at 1.92 to 2.20 Å from its middle. The host's other largest moves are O by 0.31 Å.", "nearest_atoms_Å": ["Be 0.79 1.60 1.08", "Al 0.00 -0.48 -0.28", "O -0.71 1.64 0.64", "O 1.71 2.87 0.67", "O -0.08 0.26 -1.76", "O 1.41 0.13 0.67", "O -0.69 -1.37 0.93", "O 0.03 -2.77 -1.47", "O 2.55 -1.08 -1.52", "O -3.36 -0.03 0.75", "O -2.27 -1.17 -1.56", "O 1.57 -2.53 0.85", "O -2.37 1.47 -1.65"]}, "Bader_charges_and_volumes_in_r²SCAN": "Be +1.77 e and 1.5 Å³; Al +2.58 e and 3.8 Å³", "elastic_dipole_eV": {"r²SCAN": [26.2, 23.7, 9.8, -9.4, -0.4, 3.7], "HSE06": [27.2, 24.6, 10.9, -9.3, -0.3, 3.8], "PBEsol": [24.4, 21.6, 6.6, -9.0, -0.2, 3.6]}, "relaxation_volume_Å3": {"r²SCAN": 12.3, "HSE06": 12.8, "PBEsol": 11.4}, "relaxation_volume_with_the_Fermi_level_at_the_conduction_band_Å3": {"r²SCAN": -19.5, "HSE06": -20.1, "PBEsol": -20.3}}, "hop": {"largest_moves_between_its_ends": "Al by (2.0, -1.2, -0.4) Å", "barrier_eV": {"r²SCAN": 2.1, "HSE06": 2.08, "PBEsol": 2.04}, "migration_dipole_eV": {"r²SCAN": [7.7, 5.2, 13.1, -9.4, -0.4, 3.7], "HSE06": [8.0, 5.4, 12.9, -9.3, -0.3, 3.8], "PBEsol": [7.4, 4.7, 12.8, -9.0, -0.2, 3.6]}, "migration_volume_Å3": {"r²SCAN": 5.5, "HSE06": 5.6, "PBEsol": 5.6}, "slopes_of_the_barrier": {"meV_per_%_of_biaxial_strain": {"(0 0 1)": {"r²SCAN": -66, "HSE06": -72, "PBEsol": -56}}, "meV_per_%_of_strain_under_uniaxial_stress": {"[1 0 0]": {"r²SCAN": -57, "HSE06": -60, "PBEsol": -53}, "[0 1 0]": {"r²SCAN": 35, "HSE06": 35, "PBEsol": 38}, "[1 1 0]": {"r²SCAN": -48, "HSE06": -51, "PBEsol": -44}}}, "classical_rates_with_an_assumed_prefactor_of_1e13_per_s": {"at_400_°C": {"log10_of_hops_per_s": {"r²SCAN": -2.7, "HSE06": -2.6, "PBEsol": -2.2}, "factor_at_1_GPa_of_pressure": {"r²SCAN": 0.55, "HSE06": 0.55, "PBEsol": 0.55}, "range_of_the_methods_in_decades": 0.5}, "at_1000_°C": {"log10_of_hops_per_s": {"r²SCAN": 4.7, "HSE06": 4.8, "PBEsol": 4.9}, "factor_at_1_GPa_of_pressure": {"r²SCAN": 0.73, "HSE06": 0.73, "PBEsol": 0.73}, "range_of_the_methods_in_decades": 0.3}}}, "agreement_of_the_methods": "Each of the defect's volumes and slopes has 3 methods. Of the 9 that aren't close to zero, they agree on every sign, and their range is a median 11% of the largest size.", "series_in_r²SCAN": {"hydrostatic_pressure": {"volume_change_%": [-1.5, 0.0, 1.5], "pressure_GPa": [3.96, 0.0, -3.71], "lowest_form": {"mean_distance_from_Be_to_its_3_nearest_O_Å": [1.634, 1.633, 1.633], "mean_distance_from_an_empty_site_of_Al_to_its_neighbours_less_any_that_has_left_its_site_Å": [1.992, 2.006, 2.021]}, "saddle": {"mean_distance_from_Be_to_its_3_nearest_O_Å": [1.613, 1.61, 1.608], "mean_distance_from_an_empty_site_of_Al_to_its_neighbours_less_any_that_has_left_its_site_Å": [2.034, 2.05, 2.064]}, "barrier_eV": [2.235, 2.103, 1.971]}, "biaxial_strain_on_(0 0 1)": {"strain_%": [-2.0, -1.0, 0.0, 1.0, 2.0], "stress_GPa": [-12.97, -6.27, 0.0, 5.85, 11.31], "volume_change_per_unit_strain": 1.53, "lowest_form": {"mean_distance_from_Be_to_its_3_nearest_O_Å": [1.609, 1.62, 1.633, 1.646, 1.66], "mean_distance_from_an_empty_site_of_Al_to_its_neighbours_less_any_that_has_left_its_site_Å": [1.982, 1.994, 2.006, 2.019, 2.032]}, "saddle": {"mean_distance_from_Be_to_its_3_nearest_O_Å": [1.588, 1.6, 1.61, 1.62, 1.629], "mean_distance_from_an_empty_site_of_Al_to_its_neighbours_less_any_that_has_left_its_site_Å": [2.014, 2.032, 2.05, 2.067, 2.086]}, "barrier_eV": [2.187, 2.157, 2.103, 2.025, 1.924]}, "uniaxial_stress_along_[1 0 0]_unless_another_is_named": {"strain_%": [-1.0, 0.0, 1.0], "stress_GPa": [-4.31, 0.0, 4.23], "volume_change_per_unit_strain": 0.54, "lowest_form": {"direction": ["[1 0 0]", null, "[0 1 0]"], "mean_distance_from_Be_to_its_3_nearest_O_Å": [1.626, 1.633, 1.637], "mean_distance_from_an_empty_site_of_Al_to_its_neighbours_less_any_that_has_left_its_site_Å": [2.002, 2.006, 2.011]}, "saddle": {"direction": ["[0 1 0]", null, "[1 0 0]"], "mean_distance_from_Be_to_its_3_nearest_O_Å": [1.608, 1.61, 1.616], "mean_distance_from_an_empty_site_of_Al_to_its_neighbours_less_any_that_has_left_its_site_Å": [2.044, 2.05, 2.055]}, "barrier_eV": [2.093, 2.103, 2.071]}}, "run_times": ["r²SCAN relaxation and search for lower states of the perfect supercell, in the DFT code (190 atoms): 118 s on 8 vCPUs (AMD EPYC).", "r²SCAN relaxation and search for lower states, in the DFT code (189 atoms): 171 s on 8 vCPUs (AMD EPYC).", "r²SCAN relaxations and searches for lower states under strain of the perfect supercell, in the DFT code, 4 runs (190 atoms): 194 to 291 s each on 8 vCPUs (AMD EPYC).", "r²SCAN relaxations and searches for lower states under strain, in the DFT code (189 atoms): 1,559 s on 8 vCPUs (Intel Xeon).", "r²SCAN saddle search and search for lower states, in the DFT code (189 atoms): 638 s on 8 vCPUs (AMD EPYC).", "r²SCAN saddle searches and searches for lower states under strain, in the DFT code (189 atoms): 1,175 s on 8 vCPUs (AMD EPYC).", "HSE06 relaxation and search for lower states of the perfect supercell, in the DFT code (190 atoms): 35 s on one H200.", "HSE06 relaxation and search for lower states, in the DFT code (189 atoms): 27 s on one H100.", "HSE06 saddle search and search for lower states, in the DFT code (189 atoms): 31 s on one H100.", "PBEsol relaxation and search for lower states of the perfect supercell, in the DFT code (190 atoms): 55 s on 8 vCPUs (AMD EPYC).", "PBEsol relaxation and search for lower states, in the DFT code (189 atoms): 111 s on 8 vCPUs (Intel Xeon).", "PBEsol saddle search and search for lower states, in the DFT code (189 atoms): 146 s on 8 vCPUs (Intel Xeon)."]}